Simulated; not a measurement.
{"formula": "Ba2Au3GaSn4", "space_group": "P-4m2", "property": "orbital make-up of the electronic states", "method": {"name": "r²SCAN, with Löwdin's projections of the states", "program": "our DFT code", "known_error": "In our tests on 61 crystals, our DFT code and VASP agreed within 0.05 eV on a centre and 1 point on a share nine times in ten, but another choice of orbitals often changes a share by 10 to 60% of itself, and typically moves a centre by 0.1 eV, or by 0.3 for an early metal's d and 0.7 for a metal's p."}, "notes": ["Our DFT code projects the states on free atoms' orbitals, made orthogonal by Löwdin's method, and our own script averages over energy, so counts and shares are approximate.", "A shell's centre is the mean energy of the middle 80% of its filled states, over all its element's atoms, and its marks are the means around their 10% and 90% points. Its count includes its share of the bonds, so a formally empty shell has one too.", "Energies are from the Fermi level, and states are counted down to −12 eV, or −17 for Ba 5p, Ga 4s, Ga 4p, Sn 5s and Sn 5p. A shell may have gaps between its marks, so its centre is a mean and needn't be a level. Weight in a distant band can pull a mark far out, and the centre too.", "Densities of states are of both spins, and are converged to about 5%, except beside narrow peaks and in dips. Those at the Fermi level are averaged over about 0.1 eV, so beside a steep edge they take in its tail.", "The rest of the states lies in shells that aren't named, such as most elements' outer s, or in no orbital, as between the atoms. Most metals' empty p shells aren't projected on, so their neighbours' counts and shares take in part of that weight.", "The empty d shell of Ba is projected on for the shares, and not for the counts.", "The d shell of Ba is wide enough to take in part of the neighbours' states, so its weight at the Fermi level can be too high.", "These states are calculated without spin–orbit coupling, which would split Au 5d, Ba 5p and Sn 5p."], "values": {"filled_shells": {"Ba 5p": {"electrons_per_atom": 6.0, "centre_eV": -13.83, "lower_mark_eV": -13.9, "upper_mark_eV": -13.3}, "Au 5d": {"electrons_per_atom": 9.7, "centre_eV": -4.87, "lower_mark_eV": -5.8, "upper_mark_eV": -3.6}, "Ga 4s": {"electrons_per_atom": 1.3, "centre_eV": -6.12, "lower_mark_eV": -9.4, "upper_mark_eV": -1.8}, "Ga 4p": {"electrons_per_atom": 2.2, "centre_eV": -3.61, "lower_mark_eV": -8.7, "upper_mark_eV": -0.8}, "Sn 5s": {"electrons_per_atom": 1.6, "centre_eV": -7.31, "lower_mark_eV": -9.6, "upper_mark_eV": -2.3}, "Sn 5p": {"electrons_per_atom": 3.1, "centre_eV": -2.89, "lower_mark_eV": -6.7, "upper_mark_eV": -0.5}}, "states_at_the_fermi_level_per_eV_per_atom": 0.4, "mean_states_per_eV_per_atom_in_ranges_from_the_fermi_level": {"−1.5 to 0 eV": 0.47, "−0.3 to 0 eV": 0.4, "0 to 0.3 eV": 0.39, "0 to 1.5 eV": 0.29}, "shares_at_the_fermi_level_percent": {"Sn 5p": 49, "Ba 5d": 19, "Au 5d": 8, "Ga 4p": 5, "Sn 5s": 5, "Ga 4s": 2, "the rest": 10}, "states_at_the_fermi_level_per_eV_per_atom_of_its_element": {"Ba 5d": 0.38, "Au 5d": 0.11, "Ga 4s": 0.099, "Ga 4p": 0.22, "Sn 5s": 0.051, "Sn 5p": 0.49}}, "structure": {"cell": {"a": 4.831, "c": 11.302}, "sites": [["Ba", "2g", 0, 0.5, 0.244], ["Au", "1a", 0, 0, 0], ["Au", "2g", 0, 0.5, 0.6303], ["Ga", "1b", 0.5, 0.5, 0], ["Sn", "1c", 0.5, 0.5, 0.5], ["Sn", "1d", 0, 0, 0.5], ["Sn", "2g", 0, 0.5, 0.8724]], "relaxed_in": "r²SCAN", "starting_structure": "a calculated one from the Alexandria database"}, "ground_state": {"method": "r²SCAN", "program": "our DFT code", "energy_above_hull_meV_per_atom": 0, "magnetic_order": "none"}, "notes_on_the_results": {"notes": ["Within 1.5 eV of the Fermi level the density of states, per eV and atom and averaged over about 0.1 eV, is highest (0.60) at −1.45 eV. Within 1.5 eV of the Fermi level it is lowest (0.18) at +0.50 eV."]}, "run_times": {"this_property": ["Our DFT code, r²SCAN single point with density of states, 2 runs (10 atoms, 256 k-points, 1,176-point k-mesh for the density of states): 49 to 50 s each on 16 vCPUs (AMD EPYC).", "Of these, the runs added for the analysis of the shells (methods run: r²SCAN) used 13 vCPU-minutes.", "Of these, the runs added for the analysis of the Fermi level (methods run: r²SCAN) used 13 vCPU-minutes.", "A calculation may also rest on runs that weren't added for it."]}}